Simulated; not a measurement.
{"formula": "MnPt5Ge", "space_group": "P4/mmm", "property": "magnetocrystalline anisotropy and orbital moments", "method": {"name": "r²SCAN with spin–orbit coupling, in the projected form, by second variation, summed by tetrahedra", "program": "dft", "known_error": "On 20 ferromagnetic metals in our tests, given their measured structures and orders, it had the measured easy direction for 16 and the anisotropy constant within a factor of two for 10, but another order can reverse its sign. r²SCAN has no unique form for spins that can tilt. On 60 random magnets with small cells, in the DFT code but with smearing, older PAW data and coarser k-meshes, the spin–orbit part in its multicollinear form, which we trust less, differed from the projected form's by a median of 21%, and had the other sign for 6. In the projected form, second variation came within 10% of self-consistent runs for 56 of the 58 of those that had both."}, "notes": ["With so heavy an element, second variation can be a third off a self-consistent result.", "The anisotropy is for 0 K, and includes the dipolar energy. We haven't tested the orbital moments against measurements.", "An element's sites are numbered as they come in the structure.", "The remaining notes are on the crystal's structure and ground state.", "r²SCAN can give a metal moments that are too large, or that the real one lacks, and can choose the wrong order."], "values": {"anisotropy_constant_MJ_per_m3": -2.05, "anisotropy_energy_meV_per_magnetic_atom": -1.4, "easy_plane_at_right_angles_to": "c", "direction_is_clear_of_the_k_point_error": true, "field_that_turns_it_out_of_the_plane_T": 11, "spin_magnetisation_T": 0.46, "orbital_moments_μB": {"spins along c": {"Mn": 0.032, "Pt1": -0.011, "Pt2": -0.001, "Ge": -0.002}, "spins along [110]": {"Mn": 0.031, "Pt1": 0.004, "Pt2": -0.003, "Ge": 0.0}}}, "structure": {"cell": {"a": 3.921, "c": 7.151}, "sites": [["Mn", "1a", 0, 0, 0], ["Pt", "1c", 0.5, 0.5, 0], ["Pt", "4i", 0, 0.5, 0.2776], ["Ge", "1d", 0.5, 0.5, 0.5]], "relaxed_in": "r²SCAN", "starting_structure": "a calculated one, made by putting other elements into a structure from the Materials Project or the Crystallography Open Database and relaxing it with the learned potential PET-OMat"}, "ground_state": {"method": "r²SCAN", "program": "dft", "energy_above_hull_meV_per_atom": 0, "magnetic_order": "ferromagnetic"}, "notes_on_the_results": {"notes": ["Spin–orbit coupling is added to the collinear state by second variation. In r²SCAN the spin moments within atomic spheres are Mn 4.10, Pt1 0.13, Pt2 0.07, Ge −0.04 μB.", "The spins lie in the plane at right angles to c. Along c they cost 1.41 meV per magnetic atom more, so K = −2.05 MJ/m³, to within about 0.07 from the k-points and how they are summed.", "In meV per magnetic atom, the energy along [110] less that along c is made of −1.45 from spin–orbit coupling in second variation with smearing, +0.10 from removing the smearing and −0.05 from the dipolar fields between the atoms (without a sample's shape). Half the change in each element's spin–orbit energy is Mn +0.10, Pt −1.34, Ge +0.00. That splits what two elements cause together equally between them, and would add up to the first part if second order were exact.", "Orbital moments are means over a site's atoms, projected on orthogonalised (Löwdin) atomic orbitals, in second variation, and positive where parallel to the atom's spin.", "As a magnet it has no easy axis, and so no magnetic hardness.", "The dipolar part is summed over the spin density of the run without spin–orbit coupling. It leaves out each atom's field on itself, taking an atom to be all the points that lie nearest to it. With touching spheres as the atoms, it would be −0.06 meV per magnetic atom, in place of −0.05.", "In its projected form, r²SCAN sees the spin density only along the direction that is being tested, so a tilt of the spins away from that direction has no exchange field.", "The finest k-mesh has 11,664 points. The directions' energies are summed on it by tetrahedra, which have no smearing but converge more slowly with the k-mesh. The density, the spin and orbital moments and the elements' shares have a Gaussian smearing of 0.1 eV. The PAW data and the cutoff, of 627 eV, are the defaults of the DFT code."]}, "run_times": {"this_property": ["r²SCAN single point (7 atoms, 432 k-points, spin-polarised): 45 s on 4 vCPUs (Intel Xeon).", "NumPy and SciPy, dipolar sum over the spin density: 6 s on 4 vCPUs (Intel Xeon).", "r²SCAN single point with force-theorem magnetic anisotropy, continued from the converged state, 2 runs (7 atoms, 432 k-points, spin-polarised): 6.2 min (3,456-point k-mesh for the non-self-consistent bands) and 12 min (11,664-point k-mesh for the non-self-consistent bands) on 4 vCPUs (Intel Xeon).", "Together these used 76 vCPU-minutes."]}}